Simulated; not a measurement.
{"formula": "CoV2O6", "space_group": "C2/m", "property": "relaxed structure and formation energy", "method": {"name": "r²SCAN+U (U = 2.3 eV on Co and 1 eV on V)", "program": "dft", "known_error": "On oxides and halides with a U in our tests, it missed measured formation enthalpies by 0.03 eV per atom and volumes by 1% on average."}, "notes": ["The hull is built from a list of measured and predicted phases of these elements, in the same method. Most of those were relaxed by a learned potential and then loosely by DFT, which in a few left the potential's cell as it was.", "The energies of the metals with a U, and of O₂, F₂ and Cl₂, each have a shift that is fitted to measured formation enthalpies.", "A label such as O1 counts that element's sites, in the structure's order.", "The formation energy is relative to Co's fitted energy, V's fitted energy and O₂'s fitted energy.", "The relaxed crystal is itself among the listed phases, one from the Materials Project.", "Its gap is called direct or indirect in the zone of the magnetic cell, which is twice as large as the crystal's primitive cell and folds its bands.", "In our tests on oxides, the gap in r²SCAN with a U missed measured ones by 0.5 eV on average, and was about as often too wide as too narrow.", "r²SCAN+U can choose the wrong magnetic order, or give one to a crystal that really has none."], "caution": "Some of these results are doubtful; see the notes after them.", "values": {"formation_energy_eV_per_atom": -2.125, "energy_above_hull_meV_per_atom": 0, "band_gap_eV": 2.38, "gap_is_direct": false, "least_direct_gap_eV": 2.4, "density_g_per_cm3": 4.24, "volume_Å3_per_atom": 11.17, "magnetic_order": "antiferromagnetic", "kind_of_order_is_decided_in_this_method": false, "net_moment_μB_per_formula_unit": 0.0, "dimensions_of_bonding": 3, "is_polar": false, "nearest_neighbours_Å": {"V–O": 1.67, "Co–O": 1.99}, "neighbours": {"Co": "6 O (2 at 1.99 and 4 at 2.18 Å) [CoO₆ octahedron, angles 75 to 105°]", "V": "5 O (2 at 1.67, 2 at 1.84 and 1 at 2.10 Å) [distorted VO₅ square pyramid; 1 more O at 2.75 Å]", "O1": "1 V at 1.67 Å and 1 Co at 1.99 Å (V–O–Co 136°)", "O2": "3 V (2 at 1.84 and 1 at 2.10 Å, the nearest two 140° apart)", "O3": "1 V at 1.67 Å and 2 Co at 2.18 Å"}, "shortest_distances_of_other_pairs_Å": {"V–V": 3.18, "Co–V": 3.39, "Co–Co": 3.46}, "lowest_mixture_of_other_formulas": [{"formula": "Co2V2O7", "space_group": "P2_1/c", "share_of_atoms": 0.611, "formation_energy_eV_per_atom": -2.01, "structure_is_from": "the Materials Project"}, {"formula": "V2O5", "space_group": "P4/nmm", "share_of_atoms": 0.389, "formation_energy_eV_per_atom": -2.293, "structure_is_from": "our own calculations"}], "energy_above_that_mixture_meV_per_atom": -5}, "measured": ["The measured ordered moment of its Co atoms is 4.77 μB, including a large orbital part, at 4 K, by neutron diffraction, on a powder (Markkula et al., Journal of Solid State Chemistry, 2012). The order that was measured isn't listed here, so this moment says nothing for or against the calculated order.", "An ordered moment that is measured by neutrons includes the orbital part, and in an antiferromagnet is lowered by zero-point fluctuations of the spins, while a calculated one is the spin within a sphere.", "Measured: saturation moment per atom 0.5 μB (powder, in a saturating field, 2 K, SQUID-VSM).", "Measured on V2CoO6 (C2): volume 11.12 Å³/atom (diffraction)."], "structure": {"cell": {"a": 9.269, "b": 3.464, "c": 6.7, "beta": 110.84}, "sites": [["Co", "2a", 0, 0, 0], ["V", "4i", 0.1973, 0, 0.6609], ["O", "4i", 0.0408, 0, 0.7285], ["O", "4i", 0.3066, 0, 0.4343], ["O", "4i", 0.35, 0, 0.888]], "relaxed_in": "r²SCAN+U (U = 2.3 eV on Co and 1 eV on V)", "before_relaxation": {"source": "a calculated one from the Materials Project", "space_group": "C2/m", "cell": {"a": 9.258, "b": 3.471, "c": 6.607, "beta": 110.93}, "sites": [["Co", "2a", 0, 0, 0], ["V", "4i", 0.1966, 0, 0.6611], ["O", "4i", 0.0382, 0, 0.7313], ["O", "4i", 0.3077, 0, 0.4355], ["O", "4i", 0.3513, 0, 0.8929]]}}, "notes_on_the_results": {"notes": ["DFT reaches this structure both by itself and after a learned potential has taken the relaxation's first steps. No distortion of lower symmetry was looked for, except any that an order of spins or orbitals brings, so the crystal may be unstable against one.", "The V₂O₅ in the mixture lies 7 meV per atom below a measured form, which is in space group Pmmn (COD 2020756).", "Another structure of this formula, one from the Materials Project in space group C2/c, lies 1 meV per atom below the crystal, which counts as a tie, and its volume is about 19% larger.", "The magnetic order is undecided, since the lowest states are too close to rank with confidence.", "The gap depends on the order: in r²SCAN+U and on the same k-points, another state, with a net moment of 3.0 μB per formula unit, has a gap that is 0.09 eV narrower.", "Occupations of the d shells' natural orbitals, out of 1 for each spin, with U = 2.3 eV on Co and 1 eV on V: Co, majority 1.00 × 2, 0.99, 0.98 × 2 and minority 0.99, 0.98, 0.13, 0.08, 0.04; V, majority 0.37, 0.36, 0.31, 0.30, 0.28 and minority 0.36, 0.35, 0.30, 0.29, 0.25.", "The electrons with a U may settle in several states, and this is the lowest that a search found in this cell."]}, "run_times": {"relaxation_and_ground_state": ["r²SCAN+U single point, 18 runs: from 11 s (9 atoms, 108 k-points, spin-polarised) to 77 s (9 atoms, 120 k-points, spin-polarised) on 4 vCPUs, summing to 9.7 min.", "r²SCAN+U single point, 7 runs (spin-polarised): from 16 s (18 atoms, 64 k-points, light settings) to 52 s (9 atoms, 480 k-points) on 16 vCPUs, summing to 3.8 min.", "r²SCAN+U search for the lowest filling of the orbitals, 4 runs (spin-polarised, light settings): from 16 s to 3.1 min (both of those: 9 atoms, 30 k-points) on 4 vCPUs, summing to 4.5 min.", "r²SCAN+U relaxation, 3 runs (9 atoms, spin-polarised): from 12 s (120 k-points, 2 steps) to 2.3 min (80 k-points, 31 steps) on 16 vCPUs (AMD EPYC), summing to 3.5 min.", "r²SCAN+U relaxation (9 atoms, 72 k-points, spin-polarised, 6 steps): 2.1 min on 4 vCPUs (Intel Xeon).", "r²SCAN+U single point with band energies, 3 runs (18 atoms, 242 k-points, spin-polarised): from 18 s (bands at 15 k-points) to 36 s (bands at 39 k-points) on 16 vCPUs, summing to 83 s.", "Together these used 3.4 vCPU-hours."]}}